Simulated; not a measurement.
{"formula": "Y6AgGe2", "space_group": "P-62m", "property": "plasma frequency and Fermi velocity", "method": {"name": "r²SCAN", "program": "The DFT code and BoltzTraP2 26.3.1", "known_error": "In our tests on 28 metals, its plasma frequencies missed the measured ones by 13% in the median and were mostly too high, most of all in the magnets Fe and FeSn, at 1.7 and 2.6 times the measured."}, "notes": ["BoltzTraP2 interpolated the bands from 90 irreducible k-points. The sums over the Fermi surface are at 300 K, without spin–orbit coupling. The plasma frequency is Drude's, unscreened. All electrons are taken to have one mean free path λ, which isn't calculated. Correlations that make electrons heavier are left out.", "These are the figures of the magnetic order that is given, and can change much with that order.", "The remaining notes are on the crystal's structure and ground state.", "r²SCAN can give a metal moments that are too large, or that the real one lacks, and can choose the wrong order."], "structure": {"cell": {"a": 8.037, "c": 4.26}, "sites": [["Y", "3f", 0.4068, 0, 0], ["Y", "3g", 0.7351, 0, 0.5], ["Ag", "1a", 0, 0, 0], ["Ge", "2d", "1/3", "2/3", 0.5]], "relaxed_in": "r²SCAN", "starting_structure": "a calculated one from the Open Quantum Materials Database"}, "values": {"plasma_frequency_eV": 1.91, "rms_fermi_velocity_1e5_m_per_s": 2.79, "resistivity_times_mean_free_path_1e-16_ohm_m2": 42.2, "lowest_plasma_frequency_eV": 1.13, "highest_plasma_frequency_eV": 2.9, "resistivity_times_mean_free_path_along_best_axis_1e-16_ohm_m2": 20.5, "resistivity_times_mean_free_path_along_worst_axis_1e-16_ohm_m2": 89.5, "spin_polarisation_of_current_percent": 32}, "ground_state": {"method": "r²SCAN", "program": "dft", "energy_above_hull_meV_per_atom": 66, "magnetic_order": "ferromagnetic"}, "notes_on_the_results": {"notes": ["The plasma frequency is 1.13 eV in the ab plane and 2.90 along c, with a root mean square of 1.91.", "The resistivity times λ is 89.5 × 10⁻¹⁶ Ω m² in the ab plane and 20.5 along c, with a harmonic mean of 42.2.", "The mean plasma frequency is 1.55 eV for the majority spin and 1.11 eV for the minority spin, which add in squares. In these sums the two spins have 0.40 and 0.07 states per eV and atom, with root-mean-square velocities of 2.46 and 4.15 × 10⁵ m/s. With one relaxation time, the current's spin polarisation is 32%, in favour of the majority spin."]}, "run_times": {"this_property": ["r²SCAN single point with band energies, 3 runs (9 atoms, 432 k-points, spin-polarised): from 15 s (bands at 90 k-points) to 52 s (bands at 320 k-points) on 16 vCPUs, summing to 89 s.", "BoltzTraP2, band interpolation and Boltzmann transport, 2 runs (9 atoms, 11 bands): 2 s (42 irreducible k-points) and 3 s (90 irreducible k-points) on 4 vCPUs (AMD EPYC).", "Together these used 24 vCPU-minutes."]}}